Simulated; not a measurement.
{"material": "bilayer Ti₂PSe₂", "family": "van der Waals bilayers", "design": {"layer": "Ti2PSe2"}, "joint": "bilayer Ti₂PSe₂", "method": "Two layers in vacuum, at 0 K, with their atoms and lattice relaxed in r²SCAN+rVV10 (PAW, 500 eV, and 700 eV for the lattice). They are also pressed up to 1.2 Å closer and relaxed again, and the lower minimum is kept. Stiffnesses are those between the layers' centres of mass, with each plane of atoms free to move as a whole, and that for shear is the mean of two directions. The parted layers keep the joint's lattice. Where a crystal has two unlike gaps that alternate, only one is calculated. Band gaps are found on a k-mesh, where any spin–orbit shift is r²SCAN's, and any shift to HSE06 is interpolated from a mesh that may be coarser. Energies and forces have no spin–orbit coupling or dipole correction. No other stacking, magnetic order or charge-density wave is sought.", "check_against_measurements": {"summary": "Against the shear modes of few-layer graphene, hBN and 18 stacks of chalcogenides, measured by Raman scattering or pump and probe, the mean shear stiffness was 38% off in a change between two of them, and it met the check's bar only without Bi₂Te₃ (Zhao et al., 2014), which had been set aside beforehand. It was too low in every case, and by 26 to 62% in the tellurides, among them MnBi₂Te₄ (Bartram et al., 2022), the only magnet or ternary, and one crystal's softer direction was threefold off (Froehlicher et al., 2017). Against breathing modes the normal stiffness was too low in 17 of 20 crystals, and most of its error is from Bi₂Te₃ and MnBi₂Te₄, whose measurements others contradict. The gap was 0.15 Å wider on average than 26 bulk crystals' (Crystallography Open Database), or 0.08 Å without the four whose outermost atoms are pnictogens. The work of separation missed its bar, and at 0.19 J/m² off in a change did no better than predicting none.", "properties": {"shear stiffness": {"bar": "met", "least_change_taken_as_resolved": "40%"}, "normal stiffness": {"bar": "missed, with an error in a change of 76% on all 20 crystals, against a bar of 28%, and 104% for predicting no change", "least_change_taken_as_resolved": "80%"}, "gap between the layers": {"bar": "missed, with an error in a change of 0.33 Å, against a bar of 0.15, and 0.64 for predicting no change", "least_change_taken_as_resolved": "0.35 Å"}}, "failed": {"work of separation": "an error in a change of 0.19 J/m², against a bar of 0.10 and 0.19 for predicting no change"}}, "start": "The layers began as they lie in a library's structure of the crystal, which a learned potential had relaxed. The library doesn't list that structure as measured. Their gap began at 3.39 Å. Once relaxed, they were pressed 1.2 Å closer and relaxed again, which led to the same energy, within 0.002 J/m².", "spins": "The calculation has no spin polarisation.", "k_mesh": [18, 18], "values": {"normal_stiffness_GPa_per_nm": 67.1, "breathing_mode_per_cm": 29.2, "breathing_mode_share_of_rigid_motion": 1.0, "shear_stiffness_GPa_per_nm": 20.4, "shear_modes_per_cm": [16.1, 16.1], "gap_between_outermost_nuclei_angstrom": 3.038, "nearest_atoms": "Se–Se", "nearest_distance_angstrom": 3.65, "work_of_separation_J_per_m2": 0.383, "rigid_pull_angstrom_and_J_per_m2": [[-0.362, 0.0686], [-0.182, 0.0145], [-0.002, 0.0], [0.178, 0.0096], [0.358, 0.0328], [0.538, 0.0626], [0.718, 0.0944], [0.898, 0.1257], [1.078, 0.1549]], "one_layer_as_it_lies_in_the_joint": {"method": "r²SCAN+rVV10 without spin–orbit coupling", "band_gap_eV": 0}, "bilayer": {"method": "r²SCAN+rVV10 without spin–orbit coupling", "band_gap_eV": 0}}, "structure_before_relaxing": {"lattice_angstrom": [[3.5246, 0.0, 0.0], [-1.7623, 3.0524, 0.0], [0.0, 0.0, 30.24]], "symbols": ["Ti", "Se", "P", "Ti", "Se", "Ti", "Se", "P", "Ti", "Se"], "positions_angstrom": [[0.0, 0.0, 11.858], [0.0, 2.035, 13.427], [1.762, 1.017, 10.442], [0.0, 2.035, 9.025], [0.0, 0.0, 7.456], [1.762, 1.017, 21.215], [0.0, 0.0, 22.784], [0.0, 2.035, 19.798], [0.0, 0.0, 18.382], [1.762, 1.017, 16.813]], "layer": [0, 0, 0, 0, 0, 1, 1, 1, 1, 1]}, "structure": {"lattice_angstrom": [[3.5134, 0.0, 0.0], [-1.7567, 3.0427, 0.0], [0.0, 0.0, 29.16]], "symbols": ["Ti", "Se", "P", "Ti", "Se", "Ti", "Se", "P", "Ti", "Se"], "positions_angstrom": [[0.0, 0.0, 11.51], [0.0, 2.028, 13.062], [1.757, 1.014, 10.091], [0.0, 2.028, 8.673], [0.0, 0.0, 7.118], [1.757, 1.014, 20.489], [0.0, 0.0, 22.044], [0.0, 2.028, 19.071], [0.0, 0.0, 17.652], [1.757, 1.014, 16.1]], "layer": [0, 0, 0, 0, 0, 1, 1, 1, 1, 1]}, "run_times": ["r²SCAN+rVV10 relaxation of the lattice in the DFT code, 2 runs (10 atoms): 37 to 156 s each on 16 vCPUs (AMD EPYC, Intel Xeon).", "r²SCAN+rVV10 relaxation (10 atoms): 9 s on 16 vCPUs (Intel Xeon).", "r²SCAN+rVV10 relaxation, 2 runs (5 atoms): 80 to 85 s each on 4 vCPUs (Intel Xeon).", "r²SCAN+rVV10 single points, 6 runs (10 atoms): 113 to 400 s each on 16 vCPUs (AMD EPYC).", "r²SCAN+rVV10 band edges, 2 runs (5 to 10 atoms): 6 to 17 s each on 16 vCPUs (AMD EPYC)."]}